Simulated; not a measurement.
{"formula": "MnFeSi", "space_group": "P3m1", "property": "electric field gradients and quadrupole couplings", "method": {"name": "r²SCAN", "program": "dft", "known_error": "In our tests on 74 crystals, none a known magnet or with a U, 83 quadrupole couplings lay typically 10% from the measured ones, but small ones can be far off, and in four salts with nearly degenerate d orbitals Fe's Mössbauer splittings were mostly 1.6 to 3 times too large."}, "notes": ["The gradients are for atoms at rest. Vzz is the tensor's principal value of largest size. A coupling is the size of eQVzz/h, for the isotope's tabulated quadrupole moment Q (Stone, IAEA, INDC(NDS)-0833, 2021). A site's number counts its element's sites in the structure's order.", "The gradients are those of the magnetic state, whose order, uneven filling of the orbitals or slight distortion can give a site a gradient or an asymmetry that the structure's symmetry forbids. Where it makes a site's atoms differ, the largest is given. An NQR line leaves out the hyperfine field of that order, which would split it.", "The remaining notes are on the crystal's structure and ground state.", "r²SCAN puts the magnetic metals Cr, Fe and Co too low in energy beside many of their compounds, so one that has been made can seem unstable, most of all where that element is among its competing phases.", "r²SCAN can give a metal moments that are too large, or that the real one lacks, and can choose the wrong order."], "caution": "Some of these results are doubtful; see the notes after them.", "structure": {"cell": {"a": 3.913, "c": 4.825}, "sites": [["Mn", "1a", 0, 0, 0], ["Mn", "1b", "1/3", "2/3", 0.166], ["Fe", "1a", 0, 0, 0.4995], ["Fe", "1c", "2/3", "1/3", 0.823], ["Si", "1b", "1/3", "2/3", 0.6713], ["Si", "1c", "2/3", "1/3", 0.3283]], "relaxed_in": "r²SCAN", "starting_structure": "a calculated one from the Alexandria database"}, "values": {"sites": {"Mn1": {"Vzz_1e21_V_per_m2": -0.18, "asymmetry": 0.0, "Vzz_axis": "along c (towards a neighbouring Fe)", "isotope": "55Mn", "quadrupole_coupling_size_MHz": 1.47, "highest_NQR_line_MHz": 0.441}, "Mn2": {"Vzz_1e21_V_per_m2": 0.19, "asymmetry": 0.0, "Vzz_axis": "along c (towards a neighbouring Si)", "isotope": "55Mn", "quadrupole_coupling_size_MHz": 1.5, "highest_NQR_line_MHz": 0.449}, "Fe1": {"Vzz_1e21_V_per_m2": 1.9, "asymmetry": 0.0}, "Fe2": {"Vzz_1e21_V_per_m2": -0.05, "asymmetry": 0.0}, "Si1": {"Vzz_1e21_V_per_m2": 0.01}, "Si2": {"Vzz_1e21_V_per_m2": 0.57, "asymmetry": 0.0}}}, "ground_state": {"method": "r²SCAN", "program": "dft", "energy_above_hull_meV_per_atom": 133, "magnetic_order": "ferrimagnetic", "kind_of_order_is_decided_in_this_method": false}, "notes_on_the_results": {"notes": ["By Löwdin's projections, Mn1's d orbitals hold 5.76 electrons, and dxy + dx²−y² − (dxz + dyz)/2 − dz² is +0.01, with z along the axis of Vzz; Mn2's d orbitals hold 6.12 electrons, and dxy + dx²−y² − (dxz + dyz)/2 − dz² is −0.02, with z along the axis of Vzz. These counts move charge from anions to cations, so they compare only between sites with like neighbours, and to about 0.03 electron. A positive imbalance makes Vzz more positive, but uneven p orbitals, which aren't counted, often outweigh it.", "At Fe1, Fe2, Si1 and Si2, a coarser mesh of k-points may change the gradient by up to a quarter, or by 0.04 × 10²¹ V/m² where it is small.", "At Si1 the asymmetry comes out as 0.00. Only Vzz is given as a value, and it shows only that the gradient is near zero, since in a metal so small a one may be mostly the k-mesh's noise.", "The remaining notes are on the crystal's structure and ground state.", "The crystal lies 133 meV per atom above another structure of this formula, one built by analogy with a form of MnNiSi, in space group Pnma.", "The magnetic order is undecided, since the lowest states are too close to rank with confidence."]}, "run_times": {"this_property": ["r²SCAN single point with electric field gradients, 2 runs (6 atoms, spin-polarised): 56 s (3,328 k-points) and 84 s (6,174 k-points) on 16 vCPUs (AMD EPYC).", "r²SCAN single point (6 atoms, 1,920 k-points, spin-polarised): 2.1 min on 4 vCPUs (AMD EPYC).", "Together these used 46 vCPU-minutes."]}}